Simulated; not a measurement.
{"formula": "La2TcO5", "space_group": "I4/m", "property": "spin–orbit splittings at the band edges", "method": {"name": "r²SCAN with spin–orbit coupling", "program": "dft", "known_error": "In our tests on 11 semiconductors with no atom heavier than tellurium, r²SCAN's split-off energies were typically 5% under the measured ones (in Carrier and Wei, arXiv:cond-mat/0403409), while its gaps are usually too narrow, and its spin splittings have had only one test against measurement (Sakano et al., arXiv:1205.3005)."}, "notes": ["The bands, and so the gap, were made self-consistent with spin–orbit coupling, with no atom moved.", "The crystal has an inversion, which with time reversal keeps every level twofold, so no band's spins are split.", "Coordinates of k are in the reciprocal axes of the conventional cell."], "values": {"r²SCAN_gap_without_the_coupling_eV": 0.99, "r²SCAN_gap_with_the_coupling_eV": 0.96, "valence_top_at": "near k = (0, 0, 0.44)", "conduction_bottom_at": "near k = (0, 0, 0.19)", "valence_spin_splitting_meV": 0, "valence_spin_splitting_coefficient_α_eV_Å": 0, "conduction_spin_splitting_meV": 0, "conduction_spin_splitting_coefficient_α_eV_Å": 0}, "structure": {"cell": {"a": 8.953, "c": 5.957}, "sites": [["La", "8h", 0.1033, 0.3156, 0], ["Tc", "4e", 0, 0, 0.3166], ["O", "4d", 0, 0.5, 0.25], ["O", "16i", 0.0948, 0.8139, 0.2466]], "relaxed_in": "r²SCAN", "starting_structure": "a guess, made by putting other elements into another crystal's structure, and relaxing or resizing it with learned potentials"}, "ground_state": {"method": "r²SCAN", "program": "dft", "energy_above_hull_meV_per_atom": 0, "magnetic_order": "none"}, "notes_on_the_results": {"notes": ["Without the coupling, neither edge is a threefold level that lies clear of the other bands, so no split-off energy is given.", "The remaining notes are on the crystal's structure and ground state.", "At its size, the gap in r²SCAN is typically 20 to 40% too narrow, by our tests, and can be under half the real one."]}, "run_times": {"this_property": ["r²SCAN+SOC single point with band energies (16 atoms, 81 k-points, with a search for the band edges over many further k-points): 15 s on 16 vCPUs (Intel Xeon)."]}}